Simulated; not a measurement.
{"formula": "Sr2BiTaO6", "space_group": "C2/m", "property": "elastic stiffness", "method": {"name": "r²SCAN, from the stresses under strains of about 1% with the atoms relaxed, at 0 K", "program": "dft", "known_error": "In our tests of r²SCAN on semiconductors and insulators without moments, the bulk modulus was typically 6% from the measured one (167 crystals), and the shear modulus 4%, mostly too high (57)."}, "notes": ["The constants are the independent ones, in Voigt's notation, with x along a and y in the plane of a and b.", "The first three moduli are a polycrystal's, as Hill's means of Reuss's and Voigt's bounds, and they give the sound speeds and the Debye temperature. The hydrostatic bulk modulus is a single crystal's, in the limit of zero pressure. The minimum conductivity is Cahill's estimate of what vibrations alone would carry in the same solid fully disordered, at high temperature, and isn't the crystal's.", "An elastically stable crystal can still have unstable vibrations.", "The values leave out spin–orbit coupling.", "The remaining notes are on the crystal's structure and ground state.", "With spin–orbit coupling a gap in r²SCAN is usually too narrow, so it needn't be nearer the real one than the gap without."], "values": {"bulk_modulus_GPa": 139, "shear_modulus_GPa": 53.4, "young_modulus_GPa": 142, "poisson_ratio": 0.33, "elastically_stable": true, "elastic_constants_GPa": {"C11": 236, "C12": 66.8, "C13": 108, "C22": 216, "C23": 116, "C33": 233, "C44": 67.3, "C55": 67.9, "C66": 28.5, "C15": 8.6, "C25": -14.9, "C35": -23.5, "C46": -14.1}, "density_g_per_cm3": 7.43, "hydrostatic_bulk_modulus_GPa": 138, "bulk_modulus_bounds_GPa": [138, 141], "shear_modulus_bounds_GPa": [47.8, 59.0], "universal_anisotropy_index": 1.2, "bulk_over_shear_modulus": 2.6, "young_moduli_along_x_y_z_GPa": [179, 157, 141], "linear_compressibilities_along_x_y_z_per_TPa": [2.57, 2.99, 1.71], "longitudinal_sound_speed_km_per_s": 5.32, "transverse_sound_speed_km_per_s": 2.68, "mean_sound_speed_km_per_s": 3.01, "debye_temperature_K": 365, "minimum_lattice_thermal_conductivity_W_per_m_K": 0.99}, "structure": {"cell": {"a": 10.141, "b": 5.917, "c": 5.974, "beta": 124.45}, "sites": [["Sr", "4i", 0.2465, 0, 0.7284], ["Bi", "2a", 0, 0, 0], ["Ta", "2d", 0, 0.5, 0.5], ["O", "4i", 0.2747, 0, 0.1713], ["O", "8j", 0.0597, 0.2647, 0.3338]], "relaxed_in": "r²SCAN", "starting_structure": "a calculated one, made by putting other elements into a structure from the Materials Project or the Crystallography Open Database and relaxing it with the learned potential PET-OMat"}, "ground_state": {"method": "r²SCAN", "program": "dft", "energy_above_hull_meV_per_atom": 46, "magnetic_order": "none"}, "notes_on_the_results": {"notes": ["The remaining notes are on the crystal's structure and ground state.", "Without spin–orbit coupling, a wide gap in r²SCAN of an oxide of Bi is typically within about 10% of the measured edge of absorption."]}, "run_times": {"this_property": ["r²SCAN relaxation in a fixed cell for the elastic constants, 3 runs (10 atoms, 5×5×5 k-mesh, 4 steps): 3 s each on one H100 GPU, summing to 10 s.", "r²SCAN relaxation in a fixed cell for the elastic constants, 4 runs (10 atoms, 5×5×5 k-mesh): from 7 s (1 step) to 33 s (4 steps) on 4 vCPUs, summing to 67 s.", "r²SCAN relaxation in a fixed cell for the elastic constants, 2 runs (10 atoms, 5×5×5 k-mesh, 4 steps): 7 to 13 s each on 16 vCPUs.", "Together these used 9.8 vCPU-minutes and 10 s of an H100."]}}